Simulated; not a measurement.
{"formula": "KMg(NH)(NH2)", "space_group": "Pnma", "property": "quasiparticle band gap", "method": {"name": "G₀W₀ from r²SCAN, without phonons or spin–orbit coupling", "program": "dft", "known_error": "In our tests on 44 semiconductors without heavy atoms, none an oxide, G₀W₀ from r²SCAN missed the measured band gap by 0.15 eV on average, and was more often too wide."}, "notes": ["Excitons absorb light below this gap: by some tens of meV in a covalent semiconductor, by up to several tenths of an eV in an oxide, and by 1 to 4 eV where molecular ions or separate groups, such as NO₂⁻ or VO₄³⁻, hold them.", "The DFT code gives the quasiparticle levels, and our own scripts extrapolate them in plane waves and k-points and interpolate them onto a denser mesh of k-points.", "Coordinates of k are in the reciprocal axes of the conventional cell."], "caution": "Some of these results are doubtful; see the notes after them.", "structure": {"cell": {"a": 9.433, "b": 3.649, "c": 9.788}, "sites": [["K", "4c", 0.2372, 0.25, 0.1713], ["Mg", "4c", 0.4617, 0.25, 0.896], ["N", "4c", 0.0068, 0.25, 0.8106], ["N", "4c", 0.1245, 0.25, 0.4586], ["H", "4c", 0.2328, 0.25, 0.4602], ["H", "8d", 0.0428, 0.0328, 0.8657]], "relaxed_in": "r²SCAN", "starting_structure": "a measured one, of the deuterated compound, from the Crystallography Open Database"}, "values": {"band_gap_eV": 4.37, "gap_type": "direct, or nearly so", "valence_top_at": "Γ", "conduction_bottom_at": "Γ", "least_direct_gap_eV": 4.37, "numerical_error_eV": 0.07, "quasiparticle_weight_at_valence_top": 0.77, "quasiparticle_weight_at_conduction_bottom": 0.84, "gap_between_the_same_states_in_r²SCAN_eV": 2.33, "gap_between_the_same_states_with_bare_exchange_eV": 10.1}, "ground_state": {"method": "r²SCAN", "program": "dft", "energy_above_hull_meV_per_atom": 0, "band_gap_eV": 2.34, "magnetic_order": "none"}, "notes_on_the_results": {"notes": ["Other k-points, in another valley or along a flat band, lie so near an edge in energy that whether the gap is direct is too close to tell. Taken at face value, the valence band is 0.02 eV lower at the zone-boundary point k = (0, 0, 0.5) than at Γ.", "On 20 k-points, with the screening and the empty bands cut off at 100 eV, G₀W₀'s gap is an unconverged 3.94 eV. Extrapolating the mesh, from 6 and 20 points, changes that by +0.01 eV. Extrapolating the basis, by runs with harder PAW files and cutoffs of up to 260 eV on a coarser mesh, and by a remainder that is fitted to higher cutoffs in small cells, changes it by +0.42 eV. The numerical error is about ±0.07 eV, mostly from the basis."]}, "run_times": {"this_property": ["G₀W₀@r²SCAN quasiparticle energies with their ground state, 4 runs (28 atoms): from 20 s (3 k-points, 829 bands, 100 eV screening cutoff) to 60 s (3 k-points, 1,685 bands, 165 eV screening cutoff) on 4 vCPUs (Intel Xeon), summing to 2.5 min.", "G₀W₀@r²SCAN quasiparticle energies with their ground state, 2 runs (28 atoms): 34 s (20 k-points, 829 bands, 100 eV screening cutoff) and 96 s (3 k-points, 3,271 bands, 260 eV screening cutoff) on 16 vCPUs (Intel Xeon).", "r²SCAN single point with band energies (28 atoms, 32 k-points, bands at 10 k-points): 16 s on 4 vCPUs (Intel Xeon).", "Together these used 46 vCPU-minutes."]}}